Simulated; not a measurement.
{"formula": "Mg2ScCr3S8", "space_group": "R-3m", "property": "surface energy and band edges", "of": {"face": "(1 0 -1 4)", "terminations": ["1.5 S (out of 2 S), with ScCr at 0.19 Å beneath it as cut", "0.5 S (out of 2 S), with Mg2Cr2S4 at 1.61 Å beneath it as cut"]}, "method": {"name": "r²SCAN on a slab", "program": "dft"}, "notes": ["The cut shares one plane's atoms unevenly between the two sides, and a face that ends in a whole plane can have very different values.", "The cut breaks 6.7 Cr–S (2.43 to 2.45 Å), 3.3 Mg–S (2.42 to 2.47 Å) and 3.3 Sc–S (2.55 Å) bonds per nm², for the two new faces together.", "The slab's two sides differ, so its energy and stress are their means, and any pair of numbers is in the order of the terminations.", "The slab is bare and stoichiometric. A learned potential (PET-OMat) chose its cut.", "The remaining notes are on the crystal's structure and ground state.", "r²SCAN can choose the wrong magnetic order, or give one to a crystal that really has none."], "caution": "Some of these results are doubtful; see the notes after them.", "structure": {"cell": {"a": 7.28, "c": 17.864}, "sites": [["Mg", "6c", 0, 0, 0.3756], ["Sc", "3a", 0, 0, 0], ["Cr", "9d", 0.5, 0, 0.5], ["S", "6c", 0, 0, 0.2374], ["S", "18h", 0.1549, 0.8451, 0.0919]], "relaxed_in": "r²SCAN", "starting_structure": "a calculated one from the Materials Project", "slab": {"atoms": 140, "thickness_A": 18.2, "surface_cell": {"a": 7.28, "b": 20.6, "gamma": 90.0}}}, "values": {"mean_surface_energy_J_per_m2": null, "ionisation_energy_eV": null, "electron_affinity_eV": null}, "ground_state": {"method": "r²SCAN", "program": "dft", "energy_above_hull_meV_per_atom": 21, "magnetic_order": "antiferromagnetic"}, "notes_on_the_results": {"notes": ["As cut, the slab has an electric field inside, from a polar cut or from charge that passes between its sides, and it wasn't relaxed. Another termination of this face needn't have one. Such a field tilts a slab's levels, and makes its energy depend on its thickness. So its figures are unreliable, and none is given as a value.", "The remaining notes are on the crystal's structure and ground state.", "Without a U, the gap in r²SCAN of a compound with moments on an open d shell can be several times too narrow."], "on_the_method": {"known_error": "None applies, since it gives no value."}}, "run_times": {"this_property": ["The learned potential PET-OMat, first guess at the structure, which DFT may not use (28 atoms): 11 s on 4 vCPUs (AMD EPYC).", "The learned potential PET-OMat, screening and relaxations of candidate slabs, 4 runs: from 1.8 min (at most 96 atoms, 1 face) to 6.5 min (at most 200 atoms, 6 faces) on 16 vCPUs, summing to 15 min.", "r²SCAN single point, 19 runs (spin-polarised): from 26 s (56 atoms, 18 k-points) to 12 min (84 atoms, 32 k-points, cell with vacuum) on 16 vCPUs, summing to 58 min.", "r²SCAN single point, 2 runs (28 atoms, spin-polarised): 31 s (21 k-points) and 43 s (30 k-points) on 4 vCPUs (AMD EPYC).", "r²SCAN single point (140 atoms, 24 k-points, spin-polarised, cell with vacuum): 6.7 min on 32 vCPUs (Intel Xeon).", "r²SCAN relaxation in a fixed cell, 6 runs (spin-polarised, cell with vacuum): from 61 s (56 atoms, 6 k-points, 6 steps) to 4.3 min (112 atoms, 6 k-points, 6 steps) on 16 vCPUs (AMD EPYC), summing to 14 min.", "r²SCAN relaxation in a fixed cell (140 atoms, 10 k-points, spin-polarised, cell with vacuum, 6 steps): 4.9 min on 32 vCPUs (AMD EPYC).", "r²SCAN single point with band energies, 3 runs (spin-polarised, cell with vacuum): from 3.5 min (84 atoms, 6 k-points, bands at 17 k-points) to 11 min (140 atoms, 24 k-points, bands at 10 k-points) on 16 vCPUs (AMD EPYC), summing to 20 min.", "r²SCAN single point with band energies (28 atoms, 16 k-points, bands at 1 k-point, spin-polarised): 19 s on 4 vCPUs (AMD EPYC).", "HSE06 single point with band energies (28 atoms, 16 k-points, bands at 2 k-points, spin-polarised): 83 s on 16 vCPUs (AMD EPYC).", "HSE06 single point, 3 runs (spin-polarised, cell with vacuum): from 3.0 min (56 atoms, 2 k-points) to 9.2 min (84 atoms, 3 k-points) on 16 vCPUs, summing to 18 min.", "Together these used 40 vCPU-hours.", "These runs were for 5 cuts of its faces together."]}}